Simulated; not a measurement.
{"formula": "La3Ni2Ga3", "space_group": "C2/m", "property": "electric field gradients and quadrupole couplings", "method": {"name": "r²SCAN", "program": "our DFT code", "known_error": "In our tests on 74 crystals, 83 quadrupole couplings of various elements lay typically 10% from the measured ones, and within 25% four times in five, though small ones can be far off."}, "notes": ["The gradients are for atoms at rest. Vzz is the tensor's principal value of largest size. A coupling is the size of eQVzz/h, for the isotope's tabulated quadrupole moment Q (Stone, IAEA, INDC(NDS)-0833, 2021). A site's number counts its element's sites in the structure's order.", "The gradient at Ni is less sure than the known error says. In our repeats of gradients over 0.3 × 10²¹ V/m² that passed our other checks, our DFT code's and VASP's sizes differed by over a quarter at 17 of 48 sites of Ni and 12 of 44 of Ir, against 4% of all others."], "caution": "Some of these results are doubtful; see the notes after them.", "values": {"sites": {"La1": {"Vzz_1e21_V_per_m2": 9.55, "asymmetry": 0.56, "isotope": "139La", "quadrupole_coupling_size_MHz": 47.6, "highest_NQR_line_MHz": 9.86}, "La2": {"Vzz_1e21_V_per_m2": 4.68, "asymmetry": 0.55, "isotope": "139La", "quadrupole_coupling_size_MHz": 23.3, "highest_NQR_line_MHz": 4.84}, "Ni": {"Vzz_1e21_V_per_m2": 9.01, "asymmetry": 0.35, "isotope": "61Ni", "quadrupole_coupling_size_MHz": 35.3, "highest_NQR_line_MHz": 18.0}, "Ga1": {"Vzz_1e21_V_per_m2": -6.41, "asymmetry": 0.16, "Vzz_axis": "along b", "isotope": "69Ga", "quadrupole_coupling_size_MHz": 26.5, "highest_NQR_line_MHz": 13.3}, "Ga2": {"Vzz_1e21_V_per_m2": 7.72, "asymmetry": 0.88, "Vzz_axis": "at 81° to its shortest bond (to Ni)", "isotope": "69Ga", "quadrupole_coupling_size_MHz": 31.9, "highest_NQR_line_MHz": 17.9}}}, "structure": {"cell": {"a": 16.641, "b": 4.234, "c": 5.14, "beta": 100.08}, "sites": [["La", "2a", 0, 0, 0], ["La", "4i", 0.156, 0, 0.5726], ["Ni", "4i", 0.2196, 0, 0.0884], ["Ga", "2d", 0, 0.5, 0.5], ["Ga", "4i", 0.3513, 0, 0.9301]], "relaxed_in": "r²SCAN", "starting_structure": "a calculated one from the Alexandria database"}, "ground_state": {"method": "r²SCAN", "program": "our DFT code", "energy_above_hull_meV_per_atom": 45, "magnetic_order": "none"}, "notes_on_the_results": {"notes": ["By Löwdin's projections, Ga1's p orbital along the axis of Vzz holds 0.80 electrons, and the two across it 0.67 each on average; Ga2's p orbital along the axis of Vzz holds 0.73 electrons, and the two across it 0.85 each on average. These counts move charge from anions to cations, so they compare only between sites with like neighbours, and to about 0.03 electron. In our tests an imbalance of under 0.2 electron followed the gradient poorly.", "At La1, La2 and Ni, a coarser mesh of k-points may change the gradient by up to a quarter, or by 0.04 × 10²¹ V/m² where it is small.", "Where the asymmetry is near 1, Vzz's sign and axis say little."]}, "run_times": {"this_property": ["Our DFT code, r²SCAN single point with electric field gradients, 2 runs (8 atoms): 22 s (1,080 k-points) and 47 s (2,496 k-points) on 16 vCPUs (AMD EPYC).", "Our DFT code, r²SCAN single point (8 atoms, 540 k-points): 20 s on 16 vCPUs (AMD EPYC).", "Together these used 24 vCPU-minutes."]}}